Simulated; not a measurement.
{"formula": "La4IrSeS2", "space_group": "P2/m", "property": "relaxed structure and formation energy", "method": {"name": "r²SCAN+rVV10", "program": "dft"}, "notes": ["A learned potential took the relaxation's first steps, and DFT finished it. No distortion of lower symmetry was looked for, except any that an order of spins or orbitals brings, so the crystal may be unstable against one.", "The values with spin–orbit coupling rest on a further run, with no atom moved. All the others leave it out.", "The hull is built from a list of measured and predicted phases of these elements, in the same method. Most of those were relaxed by a learned potential and then loosely by DFT, which in a few left the potential's cell as it was.", "In our tests the cohesive energies of 22 transition metals missed by 0.4 eV per atom on average, and a compound carries its elements' errors in proportion.", "The states at the Fermi level are averaged over about 0.1 eV.", "A label such as La1 counts that element's sites, in the structure's order.", "The formation energy is relative to double hcp La, fcc Ir, trigonal Se and orthorhombic S₈.", "Our list of phases has no other structure of this formula, so none was compared."], "structure": {"cell": {"a": 7.356, "b": 4.154, "c": 7.452, "beta": 110.3}, "sites": [["La", "2m", 0.2609, 0, 0.7547], ["La", "2n", 0.2328, 0.5, 0.2272], ["Ir", "1a", 0, 0, 0], ["Se", "1f", 0, 0.5, 0.5], ["S", "1e", 0.5, 0.5, 0], ["S", "1g", 0.5, 0, 0.5]], "relaxed_in": "r²SCAN+rVV10", "before_relaxation": {"source": "a calculated one from the Alexandria database", "space_group": "P2/m", "cell": {"a": 7.343, "b": 4.178, "c": 7.429, "beta": 109.21}, "sites": [["La", "2m", 0.2565, 0, 0.76], ["La", "2n", 0.2416, 0.5, 0.2347], ["Ir", "1a", 0, 0, 0], ["Se", "1f", 0, 0.5, 0.5], ["S", "1e", 0.5, 0.5, 0], ["S", "1g", 0.5, 0, 0.5]]}}, "values": {"formation_energy_eV_per_atom": -1.954, "energy_above_hull_meV_per_atom": 39, "cohesive_energy_eV_per_atom": 6.13, "band_gap_eV": 0.0, "states_at_fermi_level_per_eV_per_atom": 0.62, "unenhanced_sommerfeld_coefficient_mJ_per_K2_per_mol_of_atoms": 1.47, "density_g_per_cm3": 6.93, "volume_Å3_per_atom": 26.7, "magnetic_order": "none", "formation_energy_with_spin_orbit_eV_per_atom": -1.946, "band_gap_with_spin_orbit_eV": 0.0, "states_at_fermi_level_with_spin_orbit_per_eV_per_atom": 0.59, "dimensions_of_bonding": 3, "is_polar": false, "nearest_neighbours_Å": {"La–Ir": 2.85, "La–S": 2.92, "La–Se": 3.01}, "neighbours": {"La1": "3 S (2 at 2.92 and 1 at 3.00 Å), 2 Se at 3.01 Å and 1 Ir at 3.08 Å", "La2": "2 Ir at 2.85 Å, 3 S (1 at 3.01 and 2 at 3.09 Å) and 1 Se at 3.08 Å", "Ir": "6 La (4 at 2.85 and 2 at 3.08 Å) [octahedron, angles 86 to 94°]", "Se": "6 La (4 at 3.01 and 2 at 3.08 Å)", "S1": "6 La (4 at 2.92 and 2 at 3.01 Å)", "S2": "6 La (2 at 3.00 and 4 at 3.09 Å)"}, "shortest_distances_of_other_pairs_Å": {"La–La": 3.89}, "lowest_mixture_of_other_formulas": [{"formula": "La8IrSe4S3", "space_group": "R-3m", "share_of_atoms": 0.5, "formation_energy_eV_per_atom": -2.165, "structure_is_from": "Alexandria"}, {"formula": "LaS", "space_group": "Fm-3m", "share_of_atoms": 0.312, "formation_energy_eV_per_atom": -2.466, "structure_is_from": "the Materials Project"}, {"formula": "LaIr", "space_group": "P6_3/mmc", "share_of_atoms": 0.188, "formation_energy_eV_per_atom": -0.748, "structure_is_from": "Alexandria"}], "energy_above_that_mixture_meV_per_atom": 39}, "notes_on_the_results": {"notes": ["Through its 2 Se and 3 S, La1 shares edges with 8 La, and corners with 9 La (La–S/Se–La 88 to 180°). Through its 1 Se and 3 S, La2 shares edges with 5 La, and corners with 10 La (La–S/Se–La 85 to 180°). That count leaves out Ir.", "No lower state came from starting with parallel or opposed spins."], "on_the_method": {"known_error": "On compounds with a large volume per atom in our tests, it missed measured formation enthalpies by 0.06 eV per atom and volumes by 1.7% on average. Its competing phases and elements may have used any of our builds. Put on one zero, their energies agreed within 0.13 meV per atom in nine of ten, but about one magnetic run in fifty ended in another state."}}, "run_times": {"relaxation_and_ground_state": ["The learned potential PET-MAD, first guess at the structure, which DFT may not use (8 atoms): 16 s on 4 vCPUs (AMD EPYC).", "r²SCAN+rVV10 single point, 3 runs (8 atoms): from 24 s (144 k-points, light settings) to 39 s (200 k-points, light settings) on 4 vCPUs (Intel Xeon), summing to 93 s.", "r²SCAN+rVV10 single point, 9 runs: from 5 s (8 atoms, 144 k-points, spin-polarised, light settings) to 47 s (16 atoms, 100 k-points, spin-polarised, light settings) on 16 vCPUs, summing to 3.0 min.", "r²SCAN+rVV10 relaxation (8 atoms, 180 k-points, 11 steps): 16 s on 16 vCPUs (AMD EPYC).", "r²SCAN+rVV10 single point with band energies (8 atoms, 240 k-points, bands at 299 k-points): 9 s on 16 vCPUs (AMD EPYC).", "r²SCAN+rVV10 single point with density of states (8 atoms, 96 k-points, 768-point k-mesh for the density of states): 7 s on 16 vCPUs (AMD EPYC).", "r²SCAN+rVV10+SOC single point with density of states (8 atoms, 96 k-points, 768-point k-mesh for the density of states): 86 s on 16 vCPUs (Intel Xeon).", "Together these used 87 vCPU-minutes."]}}